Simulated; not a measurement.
{"material": "amorphous In₇₉W₁₃Si₈ oxide", "nominal_atomic_percent": {"In": 28.88, "O": 63.44, "Si": 2.93, "W": 4.75}, "how_its_cells_were_made": "The learned potential PET-MAD-S 1.6 cooled 6 melts of about 104 atoms (starting temperature 3000 to 3600 K) at 67 to 80 K/ps, with its pressure corrected to DFT's, to 45% of their starting temperature, and then to 300 K in a few ps. VASP, in r²SCAN+rVV10 without spin, then relaxed each glass's atoms and volume at 0 K. Springs kept the hot anions from pairing. So fast a quench leaves more disorder than a real glass has, and the composition may really crystallise or unmix.", "cell": "Number 5 of 6. One cell's values scatter about the glass's.", "atoms_in_the_cell": {"In": 30, "O": 66, "Si": 3, "W": 5}, "structure": {"method": "A learned potential's quench, last relaxed in r²SCAN+rVV10 by our DFT code.", "cubic_cell_side_angstrom": 11.263, "positions_angstrom": {"In": [[6.06, 0.71, 2.89], [1.02, 3.12, 7.59], [3.96, 4.7, 8.74], [10.69, 0.28, 5.05], [2.76, 9.86, 4.38], [6.66, 4.38, 0.28], [6.95, 6.0, 6.07], [1.25, 5.9, 10.05], [9.94, 9.17, 10.73], [2.0, 7.25, 2.17], [7.17, 6.74, 9.25], [5.03, 1.84, 0.0], [8.97, 3.19, 6.15], [2.83, 8.47, 9.89], [1.86, 0.2, 7.27], [10.49, 5.93, 7.09], [6.96, 9.89, 11.09], [8.73, 8.74, 6.87], [7.47, 0.55, 5.72], [10.05, 0.0, 2.01], [8.61, 8.73, 3.22], [5.93, 8.95, 4.96], [5.79, 3.88, 3.46], [9.75, 4.19, 9.77], [3.8, 10.21, 1.37], [0.28, 3.04, 2.53], [6.78, 3.12, 8.49], [4.52, 2.29, 6.05], [4.08, 7.3, 7.03], [9.62, 0.58, 8.34]], "O": [[4.83, 2.93, 7.98], [8.57, 11.21, 10.27], [8.4, 6.76, 7.48], [8.03, 8.5, 9.93], [1.67, 3.82, 3.79], [4.08, 7.39, 2.48], [4.92, 3.78, 10.51], [6.08, 6.48, 11.05], [10.88, 8.02, 7.06], [5.76, 0.0, 0.91], [9.61, 5.17, 5.33], [9.71, 2.14, 10.01], [10.65, 5.93, 9.15], [0.94, 4.82, 6.18], [6.62, 9.46, 7.03], [7.93, 7.98, 5.06], [2.43, 6.94, 0.16], [0.02, 10.8, 0.3], [0.52, 5.86, 2.31], [0.53, 8.15, 9.77], [1.35, 1.07, 9.43], [3.68, 0.06, 8.23], [5.33, 6.99, 5.33], [10.13, 10.01, 3.66], [1.75, 9.47, 7.99], [10.23, 3.79, 7.69], [2.48, 2.11, 6.47], [8.79, 1.46, 1.26], [8.55, 5.21, 0.77], [1.29, 10.71, 5.43], [6.09, 2.03, 4.55], [7.71, 4.67, 9.58], [7.13, 2.23, 10.56], [11.22, 1.25, 7.11], [9.16, 10.7, 6.47], [4.35, 10.76, 3.32], [2.13, 9.28, 2.5], [4.01, 9.23, 5.94], [4.09, 3.9, 4.63], [7.45, 5.0, 4.04], [3.19, 1.08, 0.65], [3.42, 5.24, 6.62], [5.51, 0.4, 6.5], [8.71, 9.66, 1.23], [5.92, 2.62, 1.8], [1.95, 4.09, 9.17], [10.33, 7.43, 0.62], [5.6, 6.08, 8.04], [5.63, 5.35, 1.93], [6.76, 7.96, 2.42], [0.81, 2.08, 0.71], [4.58, 8.8, 8.62], [7.1, 10.48, 4.01], [7.14, 4.03, 6.59], [10.4, 9.93, 8.75], [2.86, 6.71, 8.74], [5.04, 8.73, 0.36], [2.52, 10.21, 10.95], [9.06, 1.67, 4.83], [2.37, 6.49, 4.32], [9.31, 6.66, 3.01], [6.05, 11.03, 9.41], [0.07, 1.15, 3.2], [11.07, 4.65, 0.18], [9.82, 4.23, 2.82], [8.02, 1.68, 7.55]], "Si": [[9.02, 5.26, 3.83], [0.3, 8.85, 8.31], [8.54, 1.45, 10.94]], "W": [[5.21, 10.43, 7.98], [1.49, 0.65, 11.13], [5.51, 7.18, 1.45], [2.44, 4.9, 5.05], [10.19, 5.83, 1.34]]}}, "density": {"method": "The volume that VASP's r²SCAN+rVV10 gave after the learned potential's quench.", "known_error": "It was 4% from the measured density (root mean square) in 45 oxide glasses and dense films.", "g_per_cm3": 6.4}, "thermal_conductivity": {"method": "Calculated by the harmonic theory of Allen and Feldman, in r²SCAN+rVV10 without spin, by our plane-wave PAW DFT code. That relaxed the cell's atoms again at its volume, to 0.003 eV/Å, and found its force constants by perturbation theory, at 500 eV and Γ. They were interpolated to 4×4×4 wavevectors, with the long-ranged forces of the Born charges. A mode's diffusivity sums its couplings to the others by the heat flux, and we gave that sum's delta function a Gaussian's standard deviation of 0.99 meV, which is four spacings of the lower half of the modes. The modes have Bose–Einstein statistics, and the structure is frozen at every temperature. Anharmonicity, the long free paths of sound waves, any electrons' heat and a film's interfaces are left out.", "known_error": "It usually reads low, and it failed its check on films. For about 55 bulk oxide glasses at room temperature, it gave a median 0.8 of the measured value, and 0.65 to 1.1 for eight in ten. About a quarter of those were measured as diffusivities, which we multiplied by our own heat capacities. For 19 oxide and nitride films the median was 0.8 too, but that range was 0.5 to 1.6, and it predicted the changes between one laboratory's films no better than assuming none. In–Zn and In–Ga–Zn oxides read 0.45 to 0.75, and no oxide of Hf or Zr could be checked. Other temperatures are nearly unchecked, and the cold values can be much lower still, as Si₃N₄'s was at 100 K.", "cautions": ["Some of these results are doubtful; see the notes after them."], "at_300_k_w_per_m_k": 0.652, "along_x_y_and_z_at_300_k_w_per_m_k": [0.668, 0.629, 0.659], "by_temperature_w_per_m_k": {"100 K": 0.389, "150 K": 0.497, "200 K": 0.569, "250 K": 0.618, "300 K": 0.652, "400 K": 0.694, "500 K": 0.717, "600 K": 0.731}, "notes_on_the_results": {"cautions": ["In this cell, some interpolated modes away from Γ are imaginary, and are left out."]}}, "dielectric_response": {"method": "Perturbation theory in r²SCAN+rVV10 by our DFT code, on a shifted 2×2×2 mesh, with the ions' part from the harmonic modes at Γ. One soft mode can dominate that part in a cell.", "known_error": "These weren't themselves checked against measurements. In 356 oxide cells both constants were a median 2% above those of a method in VASP, whose static constant erred by about 25% against measured oxides. That one was 1.6 to 1.8 times too high for five of nine films with much La or Zr, and only 0.4 to 0.6 of the four highest measured constants, those of Nb₂O₅, SrTa₂O₆, LaLuO₃ and a bismuth borate.", "electronic_dielectric_constant": 4.07, "static_dielectric_constant": 14.0, "mean_born_charges_e": {"In": 3.33, "O": -2.09, "Si": 3.14, "W": 5.71}}, "run_times": ["r²SCAN+rVV10 relaxation, perturbation theory with a field and Allen–Feldman sums in our DFT code (104 atoms): 643 s on 16 vCPUs (AMD EPYC)."]}